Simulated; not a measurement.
{"formula": "CrWF6", "space_group": "R-3", "property": "refractive index and optical absorption", "method": {"name": "r²SCAN+U by independent particles, moved to HSE06's gap, without excitons, local fields, phonons or spin–orbit coupling", "program": "dft", "known_error": "We have no test on magnets, and in our tests on 54 other crystals with direct gaps over 1.2 eV, it missed the refractive index measured below the gap by 3% on average."}, "notes": ["In a magnet one shift for all transitions is crude, and those within an ion's own shell, which colour many such crystals, are missing. If p, d or f levels of W form a band edge, spin–orbit coupling mixes them, which can brighten a weak or forbidden transition, though not one that parity forbids.", "Spin–orbit coupling, which is left out, may change the gap and this spectrum.", "The onsets share the error of HSE06's gap. In our tests on 44 magnetic insulators of 3d metals, HSE06 missed the measured gap, mostly an edge of absorption, by 0.7 eV on average, and was usually too wide.", "Coordinates of k are in the reciprocal axes of the conventional cell.", "The remaining notes are on the crystal's structure and ground state.", "The gap in r²SCAN+U may be too narrow, but a U on Mo or W can also open a gap in a crystal that is really a metal.", "The magnetic orders were compared without spin–orbit coupling, which is strong on W, and can change which is lowest.", "r²SCAN+U can choose the wrong magnetic order, or give one to a crystal that really has none."], "caution": "The crystal's structure or ground state is in some doubt; see the notes after the results.", "structure": {"cell": {"a": 5.065, "c": 13.957}, "sites": [["Cr", "3a", 0, 0, 0], ["W", "3b", 0, 0, 0.5], ["F", "18f", 0.0159, 0.3715, 0.7463]], "relaxed_in": "r²SCAN+U (U = 1 eV on Cr and 3 eV on W)", "starting_structure": "a calculated one from the Alexandria database"}, "values": {"refractive_index_at_long_wavelengths": 1.68, "electronic_permittivity": 2.83, "refractive_index_at_589_nm": 1.73, "refractive_index_at_589_nm_by_polarisation": {"across c": 1.72, "along c": 1.75}, "birefringence_at_long_wavelengths": 0.024, "birefringence_at_589_nm": 0.033, "abbe_number": null, "onset_of_direct_absorption_at_1_per_μm_eV": 3.32, "onset_above_band_gap_eV": 1.08, "onset_of_direct_absorption_at_10_per_μm_eV": 3.42, "direct_absorption_at_589_nm_per_μm": 0, "efficiency_of_an_ideal_solar_cell_0.5_μm_thick_by_direct_absorption_percent": 1.3}, "ground_state": {"method": "r²SCAN+U", "program": "dft", "energy_above_hull_meV_per_atom": 0, "magnetic_order": "ferrimagnetic", "kind_of_order_is_decided_in_this_method": false}, "notes_on_the_results": {"notes": ["Every transition is moved down by 0.08 eV, which makes the least direct gap 3.31 eV, as in HSE06. The band gap in HSE06 is 2.25 eV, and without a phonon or the flip of a spin nothing is absorbed between the two.", "The transition across r²SCAN+U's least direct gap, at a point near k = (0, 0.25, 0.57), is weak: its Kane energy 2|p|²/m is 0.06 eV, as a mean over polarisations (0.05 across c and 0.08 along c). No transition at that point up to 3.0 eV higher has a mean Kane energy of 1 eV.", "Up to 10 eV, the mean ε₂, smoothed, has 5 peaks, of which the lowest in energy and the most prominent are 2.3 at 3.6 eV, 2.0 at 4.1 eV, 1.6 at 6.9 eV and 2.9 at 8.4 eV.", "The mean index rises by 0.0503 from 656 to 486 nm, for an Abbe number of 14.6, which doesn't count, since with the flip of a spin the crystal could absorb some of that light across its band gap.", "Sunlight (AM1.5G) offers 9.8 mA/cm² above the band gap of 2.25 eV, of which a film 500 nm thick on a mirror, with no reflection at its front, absorbs 0.8 by direct transitions. With only the radiative loss of a perfect absorber with that gap, a film's efficiency would be 1.3%.", "The remaining notes are on the crystal's structure and ground state.", "The magnetic order is undecided, since the lowest states are too close to rank with confidence."]}, "run_times": {"this_property": ["HSE06 single point with band energies (8 atoms, 4×4×4 k-mesh, bands at 1 k-point, spin-polarised): 17 s on 16 vCPUs (AMD EPYC).", "PBEsol+U single point (8 atoms, 3×3×3 k-mesh, spin-polarised): 4 s on 4 vCPUs (AMD EPYC).", "HSE06 single point (8 atoms, 4×4×4 k-mesh, spin-polarised): 25 s on 16 vCPUs (AMD EPYC).", "r²SCAN+U single point with independent-particle optics, 2 runs (8 atoms, 432 k-points, spin-polarised): 38 s (1 k-point for the optics, 23 empty bands) and 4.9 min (34 empty bands) on 4 vCPUs (AMD EPYC).", "Together these used 33 vCPU-minutes."]}}